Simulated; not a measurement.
{"formula": "Zr3Cu4Si4", "space_group": "Immm", "property": "Bader charges", "method": {"name": "r²SCAN, with Bader's analysis of the density", "program": "our DFT code", "known_error": "In our tests on over 100 crystals, our DFT code's and VASP's mean charges of an element differed by 0.01 e in the median, and by about 0.3 e at most, in perchlorates, where our DFT code's match a calculation with all the electrons."}, "notes": ["Sites are numbered by element in the order of the structure's list, and are given only where an element's atoms differ by 0.05 e or more.", "A Bader charge is not an oxidation state: in a salt it's usually smaller, and in an alloy it also counts how the atoms share the space.", "Our own script averages the atoms' charges, and gives any maximum of the density on a bond between two like atoms of a non-metal or metalloid to those atoms.", "Electrons between the atoms, as in an electride, count as an atom's unless the density has a maximum there."], "structure": {"cell": {"a": 3.926, "b": 6.375, "c": 13.059}, "sites": [["Zr", "2a", 0, 0, 0], ["Zr", "4j", 0.5, 0, 0.3749], ["Cu", "8l", 0, 0.3083, 0.3304], ["Si", "4h", 0, 0.1906, 0.5], ["Si", "4i", 0, 0, 0.2156]], "relaxed_in": "r²SCAN", "starting_structure": "a calculated one from the Materials Project"}, "values": {"mean_charges_e": {"Zr": 1.53, "Cu": -0.4, "Si": -0.75}, "charges_of_unlike_sites_e": {"Zr1": 1.5, "Zr2": 1.55, "Si1": -1.01, "Si2": -0.49}, "mean_basin_volumes_Å3": {"Zr": 14.0, "Cu": 13.2, "Si": 17.2}}, "ground_state": {"method": "r²SCAN", "program": "our DFT code", "energy_above_hull_meV_per_atom": 0, "magnetic_order": "none"}, "run_times": {"this_property": ["Our DFT code, r²SCAN single point with Bader charges (11 atoms, 512 k-points): 18 s on 4 vCPUs (AMD EPYC)."]}}